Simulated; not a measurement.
{"formula": "CaNi2O4", "space_group": "P2/c", "property": "vacancy", "of": {"defect": "Ni vacancy", "site": ["Ni", "4g", 0.2418, 0.4961, 0.9916], "charge": 0}, "method": {"name": "r²SCAN+U (U = 2.4 eV on Ni) supercell, relaxed in a fixed cell", "program": "dft", "known_error": ""}, "notes": ["It is in a ferrimagnetic supercell of 112 atoms that repeats every 11.5 Å.", "With a U, the energy of elemental Ni has a shift that is fitted to measured formation enthalpies.", "In the compound the chemical potential of Ni is at most its element's, and wherever it is lower, the vacancy costs less by as much.", "Only the neutral defect was calculated, though in a crystal with a gap a charged one may cost less.", "An element's sites are numbered in the order in which the structure lists them.", "The remaining notes are on the crystal's structure and ground state.", "In our tests on oxides, the gap in r²SCAN with a U missed measured ones by 0.5 eV on average, and was about as often too wide as too narrow.", "r²SCAN+U can choose the wrong magnetic order, or give one to a crystal that really has none."], "caution": "The crystal's structure or ground state is in some doubt; see the notes after the results.", "values": {"formation_energy_with_its_atom_put_in_its_element_eV": 4.2, "element_as": "Ni's fitted energy", "change_of_net_moment_muB": 0.0}, "structure": {"cell": {"a": 5.842, "b": 4.942, "c": 11.935, "beta": 114.83}, "sites": [["Ca", "2e", 0, 0.1369, 0.25], ["Ca", "2f", 0.5, 0.5272, 0.25], ["Ni", "2a", 0, 0, 0], ["Ni", "2d", 0.5, 0, 0], ["Ni", "4g", 0.2418, 0.4961, 0.9916], ["O", "4g", 0.116, 0.3224, 0.0986], ["O", "4g", 0.1959, 0.1733, 0.9038], ["O", "4g", 0.3029, 0.1838, 0.586], ["O", "4g", 0.3862, 0.328, 0.3969]], "relaxed_in": "r²SCAN+U (U = 2.4 eV on Ni)", "starting_structure": "a calculated one from the Materials Project"}, "ground_state": {"method": "r²SCAN+U", "program": "dft", "energy_above_hull_meV_per_atom": 7, "magnetic_order": "ferrimagnetic", "kind_of_order_is_decided_in_this_method": false}, "notes_on_the_results": {"notes": ["Of the sites that DFT relaxed, the cheapest is Ni3.", "Relaxing moves the nearest atoms: 6 O by 0.06 to 0.27 Å outwards.", "The crystal's gap in r²SCAN+U is 0.73 eV, and the vacancy leaves no level deep in it, and no free electrons or holes.", "If Ni's charge in the crystal is +3, as was assumed, its vacancy leaves three holes. A U can hold them on single atoms, so relaxations were started with them on chosen atoms, and with none chosen. In the lowest, they go mainly to 3 Ni at 2.9 Å from the empty site. The moment within those atoms' spheres is 0.0 to 0.1 μB, against 0.9 to 1.0 in the crystal. Of the three starts, two ended in that state. The start on 2 Ni at 2.9 Å and 1 Ni at 5.0 Å ended with them on 2 Ni at 2.9 Å and 1 Ni at 5.0 Å, at about the same energy. No start put a lone hole on a single anion. Other placements may be lower.", "A learned potential (PET-OMat) gave DFT its first guesses. It also pushed the atoms around this vacancy to look for other minima, and the lowest that it reached in that way led DFT to a higher form. Two further starting structures for DFT, on one of the sites, had a new bond between two of the vacancy's anions. Those gave no clearly lower form. Also relaxed: Ni1 from its first guess, 0.20 eV higher (its largest move is O's 0.31 Å); Ni3 from a pushed guess, 0.67 eV higher (its largest move is O's 1.26 Å and its shortest new contact is O–O at 1.32 Å); Ni2, 0.74 eV higher (its largest move is O's 0.43 Å); Ni1 from a pushed guess, 0.87 eV higher; Ni3 from a starting structure with bonded anions, 1.19 eV higher; Ni3 from a starting structure with bonded anions, 1.32 eV higher.", "The remaining notes are on the crystal's structure and ground state.", "The magnetic order is undecided, since the lowest states are too close to rank with confidence."]}, "run_times": {"this_property": ["The learned potential PET-OMat, relaxations of a supercell with a vacancy (111 atoms, 3 defect positions): 2.9 min on 16 vCPUs (AMD EPYC).", "r²SCAN+U relaxation in a fixed cell, 24 runs (8 k-points, spin-polarised): from 93 s (111 atoms, 10 steps) to 26 min (111 atoms, 18 steps) on 16 vCPUs, summing to 3.7 h.", "r²SCAN+U single point, 4 runs (spin-polarised): from 26 s (28 atoms, 32 k-points) to 14 min (111 atoms, 32 k-points) on 16 vCPUs (Intel Xeon), summing to 27 min.", "Together these used 67 vCPU-hours.", "Its runs, timed or not, include those on the perfect crystal, but not any shared ones behind its element's energy."]}}